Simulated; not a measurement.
{"formula": "NaV(NH3)O3", "space_group": "P6_3", "property": "band gap", "method": {"name": "HSE06, without phonons or spin–orbit coupling, but for the values that name the coupling", "program": "dft"}, "notes": ["HSE06's band edges were sought on its k-mesh, at points where the ground state's bands lie at or near their edges, and where its own levels pointed to a narrower gap. So a place that symmetry doesn't fix is usually taken from those bands, and is only rough.", "Coordinates of k are in the reciprocal axes of the conventional cell."], "structure": {"cell": {"a": 5.979, "c": 6.181}, "sites": [["Na", "2a", 0, 0, 0], ["V", "2b", "1/3", "2/3", 0.1771], ["O", "6c", 0.1516, 0.3584, 0.251], ["N", "2b", "1/3", "2/3", 0.8503], ["H", "6c", 0.17, 0.6642, 0.7945]], "relaxed_in": "r²SCAN", "starting_structure": "a calculated one from the Open Quantum Materials Database"}, "values": {"band_gap_eV": 5.4, "gap_type": "indirect", "valence_top_at": "Γ", "conduction_bottom_at": "M", "least_direct_gap_eV": 5.52, "least_direct_gap_at": "near k = (0, 0, 0.33)", "band_gap_with_spin_orbit_eV": 5.4}, "ground_state": {"method": "r²SCAN", "program": "dft", "energy_above_hull_meV_per_atom": 9, "band_gap_eV": 4.1, "magnetic_order": "none"}, "notes_on_the_results": {"notes": ["Spin–orbit coupling doesn't change the gap in r²SCAN on this structure, and so is taken not to change HSE06's."], "on_the_method": {"known_error": "In our tests on 35 oxides of early transition metals to which it gave over 4 eV, HSE06's gap was always wider than the measured one, mostly an edge of absorption, by 1.0 eV on average."}}, "run_times": {"this_property": ["HSE06 single point with band energies (18 atoms, 48 k-points, bands at 5 k-points): 42 s on 16 vCPUs (Intel Xeon).", "r²SCAN+SOC single point with band energies (18 atoms, 4×4×4 k-mesh, with a search for the band edges over many further k-points): 23 s on 16 vCPUs (Intel Xeon).", "Together these used 17 vCPU-minutes.", "Of these, the runs added for a study of the band edges with spin–orbit coupling (methods run: r²SCAN+SOC) used 6.1 vCPU-minutes.", "A calculation may also rest on runs that weren't added for it."]}}